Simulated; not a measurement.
{"formula": "Sc4BBi2", "space_group": "I4/mmm", "property": "plasma frequency and Fermi velocity", "method": {"name": "r²SCAN", "program": "The DFT code and BoltzTraP2 26.3.1", "known_error": "In our tests on 28 metals, its plasma frequencies missed the measured ones by 13% in the median and were mostly too high, most of all in the magnets Fe and FeSn, at 1.7 and 2.6 times the measured."}, "notes": ["BoltzTraP2 interpolated the bands from 117 irreducible k-points. The sums over the Fermi surface are at 300 K, without spin–orbit coupling. The plasma frequency is Drude's, unscreened. All electrons are taken to have one mean free path λ, which isn't calculated. Correlations that make electrons heavier are left out."], "values": {"plasma_frequency_eV": 2.2, "rms_fermi_velocity_1e5_m_per_s": 2.45, "resistivity_times_mean_free_path_1e-16_ohm_m2": 27.3, "lowest_plasma_frequency_eV": 1.97, "highest_plasma_frequency_eV": 2.3, "resistivity_times_mean_free_path_along_best_axis_1e-16_ohm_m2": 26.2, "resistivity_times_mean_free_path_along_worst_axis_1e-16_ohm_m2": 29.8}, "structure": {"cell": {"a": 4.607, "c": 15.099}, "sites": [["Sc", "4c", 0, 0.5, 0], ["Sc", "4e", 0, 0, 0.154], ["B", "2a", 0, 0, 0], ["Bi", "4e", 0, 0, 0.3551]], "relaxed_in": "r²SCAN", "starting_structure": "a calculated one from the Alexandria database"}, "ground_state": {"method": "r²SCAN", "program": "dft", "energy_above_hull_meV_per_atom": 7, "magnetic_order": "none"}, "notes_on_the_results": {"notes": ["The plasma frequency is 2.30 eV in the ab plane and 1.97 along c, with a root mean square of 2.20. On their own k-mesh, these sums have 0.71 states per eV and atom at the Fermi level.", "The resistivity times λ is 26.2 × 10⁻¹⁶ Ω m² in the ab plane and 29.8 along c, with a harmonic mean of 27.3."]}, "run_times": {"this_property": ["r²SCAN single point with band energies, 2 runs (7 atoms, 288 k-points): 11 s (bands at 60 k-points) and 12 s (bands at 117 k-points) on 4 vCPUs (AMD EPYC).", "r²SCAN single point with band energies (7 atoms, 288 k-points, bands at 320 k-points): 11 s on 16 vCPUs (AMD EPYC).", "BoltzTraP2, band interpolation and Boltzmann transport, 2 runs (7 atoms, 7 bands): 2 s (60 irreducible k-points) and 3 s (117 irreducible k-points) on 4 vCPUs (AMD EPYC).", "Together these used 4.8 vCPU-minutes."]}}